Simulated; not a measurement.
{"formula": "HfTiCo2Ir2Ga2", "space_group": "P-4m2", "property": "relaxed structure and formation energy", "method": {"name": "r²SCAN", "program": "dft", "known_error": "On magnetic metals in our tests, it missed measured formation enthalpies by 0.08 eV per atom and volumes by 2% on average. Its competing phases and elements may have used any of our builds. Put on one zero, their energies agreed within 0.13 meV per atom in nine of ten, but about one magnetic run in fifty ended in another state."}, "notes": ["A learned potential took the relaxation's first steps, and DFT finished it. No distortion of lower symmetry was looked for, except any that an order of spins or orbitals brings, so the crystal may be unstable against one.", "The values with spin–orbit coupling rest on a further run, with no atom moved and the spins started along c. All the others leave it out.", "The hull is built from a list of measured and predicted phases of these elements, in the same method. Most of those were relaxed by a learned potential and then loosely by DFT, which in a few left the potential's cell as it was.", "In our tests the cohesive energies of 22 transition metals missed by 0.4 eV per atom on average, and a compound carries its elements' errors in proportion.", "The states at the Fermi level are averaged over about 0.1 eV.", "A label such as Ga1 counts that element's sites, in the structure's order.", "Our list of phases has no other structure of this formula, so none was compared.", "r²SCAN puts the magnetic metals Cr, Fe and Co too low in energy beside many of their compounds, so one that has been made can seem unstable, most of all where that element is among its competing phases. In our tests, the formation energies of CoSb, Co₂P, Zr₂Co, HfCo₂, FeGe, FeSi and Cr₃Si lay about 0.1 to 0.2 eV per atom above measured ones, but those of Pt's alloys with Cr or Fe (CrPt₃, FePt, FePt₃ and Fe₃Pt) lay about as far below.", "r²SCAN can give a metal moments that are too large, or that the real one lacks, and can choose the wrong order."], "values": {"formation_energy_eV_per_atom": -0.708, "energy_above_hull_meV_per_atom": 0, "cohesive_energy_eV_per_atom": 5.76, "band_gap_eV": 0.0, "states_at_fermi_level_per_eV_per_atom": 0.3, "unenhanced_sommerfeld_coefficient_mJ_per_K2_per_mol_of_atoms": 0.7, "density_g_per_cm3": 12.7, "volume_Å3_per_atom": 14.19, "magnetic_order": "antiferromagnetic", "kind_of_order_is_decided_in_this_method": true, "net_moment_μB_per_formula_unit": 0.0, "formation_energy_with_spin_orbit_eV_per_atom": -0.704, "band_gap_with_spin_orbit_eV": 0.0, "states_at_fermi_level_with_spin_orbit_per_eV_per_atom": 0.29, "dimensions_of_bonding": 3, "is_polar": false, "nearest_neighbours_Å": {"Co–Ga": 2.6, "Ti–Co": 2.6, "Ir–Ga": 2.61, "Ti–Ir": 2.61, "Hf–Ir": 2.68}, "neighbours": {"Hf": "4 Ir at 2.68 Å, 4 Co at 2.68 Å and 6 Ga (4 at 3.04 and 2 at 3.07 Å)", "Ti": "4 Co at 2.60 Å, 4 Ir at 2.61 Å and 6 Ga (4 at 3.04 and 2 at 3.07 Å)", "Co": "2 Ti at 2.60 Å, 4 Ga (2 at 2.60 and 2 at 2.68 Å), 2 Hf at 2.68 Å and 5 Ir (1 at 2.94 and 4 at 3.04 Å)", "Ir": "2 Ti at 2.61 Å, 4 Ga (2 at 2.61 and 2 at 2.68 Å), 2 Hf at 2.68 Å and 5 Co (1 at 2.94 and 4 at 3.04 Å)", "Ga1": "4 Ir at 2.68 Å, 4 Co at 2.68 Å, 4 Hf at 3.04 Å and 2 Ti at 3.07 Å", "Ga2": "4 Co at 2.60 Å, 4 Ir at 2.61 Å, 4 Ti at 3.04 Å and 2 Hf at 3.07 Å"}, "lowest_mixture_of_other_formulas": [{"formula": "HfCoIrGa", "space_group": "F-43m", "share_of_atoms": 0.5, "formation_energy_eV_per_atom": -0.699, "structure_is_from": "OQMD"}, {"formula": "Co2TiGa", "space_group": "Fm-3m", "share_of_atoms": 0.25, "formation_energy_eV_per_atom": -0.509, "structure_is_from": "the Materials Project"}, {"formula": "Ir2TiGa", "space_group": "I4/mmm", "share_of_atoms": 0.25, "formation_energy_eV_per_atom": -0.874, "structure_is_from": "OQMD"}], "energy_above_that_mixture_meV_per_atom": -13}, "structure": {"cell": {"a": 4.302, "c": 6.135}, "sites": [["Hf", "1a", 0, 0, 0], ["Ti", "1c", 0.5, 0.5, 0.5], ["Co", "2g", 0, 0.5, 0.2608], ["Ir", "2g", 0, 0.5, 0.7399], ["Ga", "1b", 0.5, 0.5, 0], ["Ga", "1d", 0, 0, 0.5]], "relaxed_in": "r²SCAN", "before_relaxation": {"source": "a calculated one from the Open Quantum Materials Database", "space_group": "P-4m2", "cell": {"a": 4.314, "c": 6.133}, "sites": [["Hf", "1a", 0, 0, 0], ["Ti", "1c", 0.5, 0.5, 0.5], ["Co", "2g", 0, 0.5, 0.2599], ["Ir", "2g", 0, 0.5, 0.7396], ["Ga", "1b", 0.5, 0.5, 0], ["Ga", "1d", 0, 0, 0.5]]}}, "notes_on_the_results": {"notes": ["The formation energy is relative to hcp Hf, ω-Ti (lower in r²SCAN than its usual form), ferromagnetic fcc Co (lower in r²SCAN than its usual form), fcc Ir and α-Ga.", "Its electrons could fill whole bands, but these overlap the next by at least 1.41 eV."]}, "run_times": {"relaxation_and_ground_state": ["The learned potential PET-OMat, first guess at the structure, which DFT may not use (8 atoms): 12 s on 4 vCPUs (AMD EPYC).", "r²SCAN single point, 10 runs: from 12 s (8 atoms, 392 k-points, light settings) to 55 s (8 atoms, 768 k-points, spin-polarised) on 4 vCPUs (AMD EPYC), summing to 4.5 min.", "r²SCAN single point, 5 runs (spin-polarised): from 17 s (16 atoms, 200 k-points, light settings) to 55 s (32 atoms, 5×5×5 k-mesh, light settings) on 16 vCPUs (AMD EPYC), summing to 2.6 min.", "r²SCAN relaxation, 3 runs (8 atoms, spin-polarised): from 16 s (360 k-points, 4 steps) to 34 s (768 k-points, 4 steps) on 16 vCPUs (AMD EPYC), summing to 74 s.", "r²SCAN single point with band energies (8 atoms, 768 k-points, bands at 344 k-points, spin-polarised): 38 s on 16 vCPUs (AMD EPYC).", "r²SCAN single point with density of states (8 atoms, 245 k-points, 1,960-point k-mesh for the density of states, spin-polarised): 17 s on 16 vCPUs (AMD EPYC).", "r²SCAN+SOC single point with density of states (8 atoms, 245 k-points, 1,960-point k-mesh for the density of states): 39 s on 16 vCPUs (AMD EPYC).", "Together these used 1.8 vCPU-hours."]}}